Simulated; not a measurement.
{"formula": "KV5Se8", "space_group": "Cm", "property": "magnetic ordering temperature, exchange couplings and magnons", "method": {"name": "r²SCAN linear response, with a classical Monte Carlo", "program": "The DFT code and UppASD 6.0.2"}, "notes": ["These values belong to the calculated collinear order, which may well not be the real one, and another order would have others.", "The spins are turned slightly, with all the electrons free to relax, and the energy is mapped on E = −Σ J e·e over pairs of unit vectors, so a positive J favours parallel spins.", "The model leaves out anisotropy, which can hold a collinear order against a small gain.", "The Curie–Weiss temperature is much rougher than an ordering temperature, and can have the wrong sign where couplings compete.", "A coupling's neighbours are the number of such pairs that an atom of its first site has, on average.", "With the same couplings, quantum spins S would have mean-field and Curie–Weiss temperatures (S + 1)/S times as large as these classical ones.", "An element's sites are numbered as they come in the structure.", "The remaining notes are on the crystal's structure and ground state.", "r²SCAN can choose the wrong magnetic order, or give one to a crystal that really has none."], "caution": "Some of these results are doubtful; see the notes after them.", "structure": {"cell": {"a": 18.821, "b": 3.675, "c": 8.963, "beta": 105.25}, "sites": [["K", "2a", 0, 0, 0], ["V", "2a", 0.1523, 0, 0.4875], ["V", "2a", 0.2192, 0, 0.8636], ["V", "2a", 0.5132, 0, 0.5004], ["V", "2a", 0.7951, 0, 0.1615], ["V", "2a", 0.8468, 0, 0.5268], ["Se", "2a", 0.0799, 0, 0.6773], ["Se", "2a", 0.2631, 0, 0.3493], ["Se", "2a", 0.3443, 0, 0.0199], ["Se", "2a", 0.4224, 0, 0.6832], ["Se", "2a", 0.5884, 0, 0.3127], ["Se", "2a", 0.6689, 0, 0.999], ["Se", "2a", 0.7409, 0, 0.6658], ["Se", "2a", 0.9305, 0, 0.3495]], "relaxed_in": "r²SCAN", "starting_structure": "a calculated one from the Materials Project"}, "values": {"curie_temperature_K": null, "mean_field_temperature_K": null, "curie_weiss_temperature_K": 588, "model_keeps_the_order": false, "magnon_bandwidth_meV": null, "mean_spins_with_what_they_induce_μB": {"V3": 1.92, "V1": 2.06, "V5": 1.99, "V2": 1.92, "V4": 2.11}, "chief_couplings": [{"pair": "V5–V4", "distance_Å": 3.16, "neighbours": 1, "J_meV": 19.5}, {"pair": "V3–V1", "distance_Å": 3.23, "neighbours": 2, "J_meV": 72.1}, {"pair": "V2–V4", "distance_Å": 3.25, "neighbours": 2, "J_meV": 80.7}, {"pair": "V1–V2", "distance_Å": 3.27, "neighbours": 1, "J_meV": -15.9}, {"pair": "V3–V3", "distance_Å": 3.67, "neighbours": 2, "J_meV": -1.4}, {"pair": "V1–V1", "distance_Å": 3.67, "neighbours": 2, "J_meV": 7.7}, {"pair": "V5–V5", "distance_Å": 3.67, "neighbours": 2, "J_meV": 17.9}, {"pair": "V2–V2", "distance_Å": 3.67, "neighbours": 2, "J_meV": 12.9}, {"pair": "V5–V2", "distance_Å": 4.7, "neighbours": 2, "J_meV": 4.8}, {"pair": "V3–V4", "distance_Å": 4.79, "neighbours": 2, "J_meV": 2.9}]}, "ground_state": {"method": "r²SCAN", "program": "dft", "energy_above_hull_meV_per_atom": 0, "magnetic_order": "ferromagnetic", "kind_of_order_is_decided_in_this_method": false}, "notes_on_the_results": {"notes": ["In this calculation it is an insulator, with a gap of 0.26 eV. That is judged on a k-mesh, between whose points so narrow a gap may close.", "All of one atom's couplings add up to: V3 +156, V1 +150, V5 +81.7, V2 +192, V4 +181 meV. The model fades them out between 7 and 14 Å, and each sum is of the faded ones, though the chief couplings are given whole.", "Cooled in UppASD, the model ends in a spiral with a period of about 32 Å, 1.3 meV per spin below this order. That gain is 1.7% of the cooled state's energy. In that state the V1–V2 pairs at 3.27 Å that are parallel in this order have a mean cosine of −0.61, and the V1–V4 pairs at 6.21 Å that are parallel in this order have a mean cosine of −0.63.", "In a classical Monte Carlo (UppASD) the cooled state orders at 175 K, against 689 K in mean field. Since that state isn't the collinear order that was calculated, neither of its temperatures is given as a value.", "The response is on a k-mesh of 108 points, with a smearing of 0.05 eV.", "The remaining notes are on the crystal's structure and ground state.", "The crystal's relaxation began in space group C2/m with 14 atoms in the primitive cell, and didn't keep that symmetry.", "The magnetic order is undecided, since an order that lay near or below parallel spins in rougher runs has no final run on this structure.", "Calculated moments can open a gap as narrow as this crystal's in one that is really a metal, as r²SCAN's do in TaSe₂, though a real gap may also be wider."]}, "run_times": {"this_property": ["r²SCAN single point (14 atoms, 60 k-points, spin-polarised, light settings): 30 s on 4 vCPUs (AMD EPYC).", "r²SCAN single point with exchange couplings (14 atoms, 108 k-points, spin-polarised): 4.8 min on 16 vCPUs (Intel Xeon).", "UppASD, classical Heisenberg Monte Carlo temperature scan with the model's ground state (5 spins and 472 couplings per cell, supercells of some thousands of spins): 2.3 min on 2 vCPUs (AMD EPYC).", "Together these used 84 vCPU-minutes."]}}